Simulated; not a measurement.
{"formula": "NbAuGa", "space_group": "P2_1/m", "property": "optical response and colour of a metal", "method": {"name": "r²SCAN", "program": "dft", "known_error": "In our tests on 21 metals, its reflectance near 633 nm missed the measured one by 4 percentage points in the median, but by 19 to 28 in copper, TiN and AuAl₂, and in an earlier test by 38 in VN."}, "notes": ["The spectrum is that of independent particles, without local fields or spin–orbit coupling. The free electrons' damping isn't calculated, but taken as 0.1 eV. The transitions between bands are smeared by 0.1 eV, and their lifetimes, which would smooth peaks and dips, are left out.", "A reflectance is a flat surface's at normal incidence, and the colour is that of its mirror reflection in daylight. They and ε are means over polarisations. The film is free-standing and has that mean ε, and the sunlight is AM1.5G. The sphere is far smaller than the wavelength, and a value for a range is a mean over photon energy.", "r²SCAN puts the filled d bands of Au too high, so any transitions from them begin too low, in a true metal by some tenths of an eV.", "The lowest plasmon is taken as the first energy at which ε₁ rises through zero with an ε₂ under 2, or under 5 if that zero is sharp. The strongest peak of energy loss can lie far higher. Over 8 eV ε₁ often grazes zero, so the plasmon can be many eV wide, and another zero could have counted. Its energy hasn't been tested against measurement."], "structure": {"cell": {"a": 2.983, "b": 4.462, "c": 7.664, "beta": 95.76}, "sites": [["Nb", "2e", 0.1468, 0.25, 0.0988], ["Au", "2e", 0.7248, 0.25, 0.4238], ["Ga", "2e", 0.3601, 0.25, 0.7681]], "relaxed_in": "r²SCAN", "starting_structure": "a calculated one from the Alexandria database"}, "values": {"unscreened_plasma_energy_of_free_electrons_eV": 4.67, "least_unscreened_plasma_energy_over_polarisations_eV": 3.89, "polarisation_of_plasmon_and_onset": "in the direction in which the crystal conducts best", "lowest_plasmon_eV": 14.96, "interband_onset_eV": null, "reflectance_percent": {"450 nm": 51, "550 nm": 53, "633 nm": 54, "650 nm": 54}, "permittivity_at_633_nm": {"ε1": 5.6, "ε2": 24}, "interband_ε2": {"0.5 eV": 32, "0.75 eV": 24, "1 eV": 22, "1.25 eV": 23, "1.5 eV": 25, "2 eV": 24, "3 eV": 18, "5 eV": 10}, "colour_CIELAB": {"L*": 78, "a*": -1, "b*": 2, "C*": 2}, "sunlight_absorbed_by_an_opaque_piece_percent": 45, "daylight_through_a_10_nm_film_percent": 19, "width_of_hyperbolic_range_eV": 0.0, "absorption_of_a_small_sphere_in_water_um2_per_um3": {"400 to 700 nm": 12, "700 to 1350 nm": 4.8}, "mean_interband_ε2_from_800_to_2500_nm": 24}, "ground_state": {"method": "r²SCAN", "program": "dft", "energy_above_hull_meV_per_atom": 35, "magnetic_order": "none"}, "notes_on_the_results": {"notes": ["The free electrons' plasma energy is 4.67 eV (5.7 along b, 4.2 at 35° from a and 3.9 at 41° from c). The plasmon is given for light polarised in the direction in which the crystal conducts best. That polarisation's ε₁ first rises through zero at 1.19 eV, but with an ε₂ of 22 that is too damped to count as a plasmon. The lowest zero that is sharp, or has little loss, is the plasmon at 14.96 eV.", "Up to 8 eV, the mean ε₂ of the transitions between bands has a local peak of 25 at 1.6 eV. For light polarised in the direction in which the crystal conducts best, the ε₂ of the transitions between bands is already over 1 at 0.3 eV, the lowest energy that is looked at, so no onset is given. A clear window, in which it stays under 1 just above the plasmon, is looked for only where the plasmon lies under 5 eV.", "The absorption of a small sphere of it in water has no strong, clear peak between 0.5 and 5 eV, but rises to 52 μm² per μm³ by 5 eV. The sphere's plasmon needs ε₁ near −3.5 and a small ε₂.", "From 3.61 eV to 4.08 eV, ε₁ is negative for one polarisation and positive for another, and that is the widest of several such stretches. But to count as hyperbolic it has to be larger in size than ε₂ in both, and no such range is 0.05 eV wide. Within that stretch it comes nearest at 3.80 eV, where ε is −2.0 + 17i along b and 0.67 + 15i at 16° from c."]}, "run_times": {"this_property": ["r²SCAN single point with independent-particle optics (6 atoms, 616 k-points, 308-point k-mesh for the optics, 87 bands, k·p interpolation between the k-points): 70 s on 4 vCPUs (AMD EPYC)."]}}